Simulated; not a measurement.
{"formula": "Pr2Pd2In", "space_group": "P4/mbm", "property": "surface energy and work function", "of": {"face": "(1 0 0)", "terminations": ["In, with Pd at 0.99 Å beneath it as cut", "Pd, with Pr at 0.39 Å beneath it as cut"]}, "method": {"name": "r²SCAN on a slab", "program": "our DFT code", "known_error": "In our r²SCAN tests, work functions were 0.2 eV too low on average and up to 0.7 (37 faces of 16 crystals), and five elements' mean surface energies within 21% of measurement; compounds' are untested."}, "notes": ["The surface stress is rough: in our test on one face of a metal, it went from 0.8 to 1.9 N/m with the mesh and the thickness.", "The slab's two sides differ, so its energy and stress are their means, and any pair of numbers is in the order of the terminations.", "The slab is bare and stoichiometric. A learned potential (PET-OMat) chose its cut and starting positions, from which r²SCAN relaxed it, with its middle held. A reconstruction may have been missed, and no other thickness was tried.", "The remaining notes are on the crystal's structure and ground state.", "Pr is calculated as trivalent, with its 4f electrons held in the core, so their moment and levels are left out. Its PAW file is pslibrary's, regenerated with an added f projector that was set by agreement with VASP."], "values": {"mean_surface_energy_J_per_m2": 1.16, "work_function_eV": [3.98, 3.47], "mean_tensile_surface_stress_averaged_over_directions_N_per_m": 0.3, "outer_atoms_move_out_from_slab_middle_A": [{"In": -0.3}, {"Pd": -0.1}]}, "structure": {"cell": {"a": 7.858, "c": 3.92}, "sites": [["Pr", "4g", 0.1766, 0.6766, 0], ["Pd", "4h", 0.3738, 0.8738, 0.5], ["In", "2b", 0, 0, 0.5]], "relaxed_in": "r²SCAN", "starting_structure": "a calculated one from the Materials Project", "slab": {"atoms": 20, "thickness_A": 15.7, "surface_cell": {"a": 3.92, "b": 7.86, "gamma": 90.0}}}, "ground_state": {"method": "r²SCAN", "program": "our DFT code", "energy_above_hull_meV_per_atom": 0, "magnetic_order_without_4f_moments": "none"}, "notes_on_the_results": {"notes": ["The cut breaks 13.0 Pr–In (3.50 Å), 13.0 Pr–Pd (3.11 Å), 6.5 Pd–In (3.10 Å), 3.2 Pd–Pd (2.81 Å) and 3.2 Pr–Pr (3.92 Å) bonds per nm², for the two new faces together.", "Another cut of this face gives 1.15 J/m²."]}, "run_times": {"this_property": ["The learned potential PET-OMat, first guess at the structure, which DFT may not use (10 atoms): 9 s on 4 vCPUs (AMD EPYC).", "The learned potential PET-OMat, screening and relaxations of candidate slabs, 3 runs (at most 112 atoms): from 37 s (1 face) to 2.7 min (10 faces) on 16 vCPUs (AMD EPYC), summing to 4.2 min.", "Our DFT code, r²SCAN relaxation in a fixed cell, 6 runs (cell with vacuum): from 44 s (20 atoms, 50 k-points, 4 steps) to 4.0 min (60 atoms, 20 k-points, 5 steps) on 16 vCPUs (AMD EPYC), summing to 9.4 min.", "Our DFT code, r²SCAN single point, 11 runs: from 18 s (10 atoms, 882 k-points) to 4.0 min (60 atoms, 42 k-points, cell with vacuum) on 16 vCPUs (AMD EPYC), summing to 11 min.", "Together these used 6.6 vCPU-hours.", "These runs were for 6 cuts of its faces together."]}}